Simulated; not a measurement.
{"formula": "Y6Pd2In", "space_group": "Immm", "property": "relaxed structure and formation energy", "method": {"name": "r²SCAN", "program": "dft", "known_error": "On alloys and other crystals with few anions or none in our tests, it missed measured formation enthalpies by 0.05 eV per atom and volumes by 1.5% on average. Its competing phases and elements may have used any of our builds. Put on one zero, their energies agreed within 0.13 meV per atom in nine of ten, but about one magnetic run in fifty ended in another state."}, "notes": ["A learned potential took the relaxation's first steps, and DFT finished it. No distortion of lower symmetry was looked for, except any that an order of spins or orbitals brings, so the crystal may be unstable against one.", "The hull is built from a list of measured and predicted phases of these elements, in the same method. Most of those were relaxed by a learned potential and then loosely by DFT, which in a few left the potential's cell as it was.", "In our tests the cohesive energies of 22 transition metals missed by 0.4 eV per atom on average, and a compound carries its elements' errors in proportion.", "The states at the Fermi level are averaged over about 0.1 eV.", "A label such as Y1 counts that element's sites, in the structure's order.", "The formation energy is relative to hcp Y (ferromagnetic in r²SCAN, unlike the real metal; the moments lower that metal by about 40 meV per Y atom), fcc Pd (ferromagnetic in r²SCAN, unlike the real metal; the moments lower that metal by about 10 meV per Pd atom) and tetragonal In.", "Our list of phases has no other structure of this formula, so none was compared."], "values": {"formation_energy_eV_per_atom": -0.591, "energy_above_hull_meV_per_atom": 10, "cohesive_energy_eV_per_atom": 4.52, "band_gap_eV": 0.0, "states_at_fermi_level_per_eV_per_atom": 0.66, "unenhanced_sommerfeld_coefficient_mJ_per_K2_per_mol_of_atoms": 1.55, "density_g_per_cm3": 5.86, "volume_Å3_per_atom": 27.1, "magnetic_order": "none", "dimensions_of_bonding": 3, "is_polar": false, "nearest_neighbours_Å": {"Y–Pd": 2.76, "Y–In": 3.13}, "neighbours": {"Y1": "2 Pd at 2.83 and 3.27 Å, 2 In at 3.13 and 3.39 Å and 8 Y at 3.58 to 3.69 Å", "Y2": "3 Pd (1 at 2.76 and 2 at 3.01 Å), 1 In at 3.38 Å and 10 Y at 3.56 to 3.85 Å", "Y3": "3 Pd (2 at 3.02 and 1 at 3.21 Å), 2 In at 3.30 and 3.72 Å and 10 Y at 3.59 to 3.97 Å", "Pd1": "8 Y (2 at 2.83, 4 at 3.01 and 2 at 3.21 Å), 1 Pd at 3.06 Å and 1 In at 3.41 Å", "Pd2": "8 Y (2 at 2.76, 4 at 3.02 and 2 at 3.27 Å) and 1 Pd at 2.78 Å", "In1": "12 Y (4 at 3.38, 4 at 3.39 and 4 at 3.72 Å) [icosahedron]", "In2": "8 Y (4 at 3.13 and 4 at 3.30 Å) and 2 Pd at 3.41 Å"}, "lowest_mixture_of_other_formulas": [{"formula": "Y14Pd3In3", "space_group": "P4_2/nmc", "share_of_atoms": 0.741, "formation_energy_eV_per_atom": -0.533, "structure_is_by_analogy": true}, {"formula": "YPd", "space_group": "Cmcm", "share_of_atoms": 0.185, "formation_energy_eV_per_atom": -0.921, "structure_is_from": "the Materials Project"}, {"formula": "Y3Pd", "space_group": "Pnma", "share_of_atoms": 0.074, "formation_energy_eV_per_atom": -0.481, "structure_is_from": "the Materials Project"}], "energy_above_that_mixture_meV_per_atom": 10}, "structure": {"cell": {"a": 9.511, "b": 9.882, "c": 10.38}, "sites": [["Y", "8l", 0, 0.3008, 0.2345], ["Y", "8m", 0.1983, 0, 0.1717], ["Y", "8n", 0.2915, 0.3181, 0], ["Pd", "4g", 0, 0.1546, 0], ["Pd", "4i", 0, 0, 0.3662], ["In", "2b", 0, 0.5, 0.5], ["In", "2d", 0.5, 0, 0.5]], "relaxed_in": "r²SCAN", "before_relaxation": {"source": "a calculated one from the Alexandria database", "space_group": "Immm", "cell": {"a": 9.526, "b": 9.828, "c": 10.444}, "sites": [["Y", "8l", 0, 0.3011, 0.237], ["Y", "8m", 0.1999, 0, 0.1728], ["Y", "8n", 0.2891, 0.317, 0], ["Pd", "4g", 0, 0.1551, 0], ["Pd", "4i", 0, 0, 0.3676], ["In", "2b", 0, 0.5, 0.5], ["In", "2d", 0.5, 0, 0.5]]}}, "notes_on_the_results": {"notes": ["The relaxed crystal is itself among the listed phases, one from Alexandria.", "No lower state came from starting with parallel or opposed spins. The first, coarse run had moments, which died in the relaxation."]}, "run_times": {"relaxation_and_ground_state": ["The learned potential PET-MAD, first guess at the structure, which DFT may not use (18 atoms): 16 s on 4 vCPUs (Intel Xeon).", "r²SCAN single point, 3 runs (18 atoms): from 28 s (4×4×4 k-mesh, light settings) to 47 s (3×3×3 k-mesh, spin-polarised) on 4 vCPUs (Intel Xeon), summing to 1.8 min.", "r²SCAN single point, 10 runs: from 18 s (18 atoms, 4×4×4 k-mesh, spin-polarised, light settings) to 55 s (36 atoms, 36 k-points, spin-polarised, light settings) on 16 vCPUs (Intel Xeon), summing to 5.5 min.", "r²SCAN relaxation, 2 runs (18 atoms, 96 k-points, spin-polarised, 5 steps): 59 to 77 s each on 16 vCPUs (Intel Xeon).", "r²SCAN single point with band energies (18 atoms, 96 k-points, bands at 107 k-points): 35 s on 16 vCPUs (Intel Xeon).", "Together these used 2.4 vCPU-hours."]}}